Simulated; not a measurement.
{"property": "core-level binding energies and their shifts (XPS)", "surface": "amorphous HfO₂ with 6.7 OH per nm²", "species": "SiF4 (silicon tetrafluoride), adsorbed whole. 1 of its F is bonded to 1 Hf of the surface; its Si is bonded to 2 O of the surface. It accepts 2 hydrogen bonds.", "structure_from": "r²SCAN+rVV10 in our DFT code relaxed it, after a search with a learned potential. It's the lowest structure found in which the adsorbate stays whole, and its reactions, which may lead lower, weren't searched for. In that functional it lies at -1.64 eV from the clean slab and the free adsorbate.", "series": ["Core levels after adsorption of the compounds SiX4 on amorphous HfO₂ with 6.7 OH per nm², changing the ligands", "Core levels after adsorption of the compounds MF4 on amorphous HfO₂ with 6.7 OH per nm², changing the central atom M", "Core levels after adsorption of SiF4 on hydroxylated amorphous oxides, changing the oxide", "Core levels after adsorption of SiF4 on hydroxylated HfO₂, changing its form and face"], "slab": "The slab was cut from a glass that the learned potential PET-MAD-S 1.6 quenched from the melt, and that r²SCAN+rVV10 relaxed to zero stress. Its lower part is held, and carries three split water molecules. That potential placed the water, and annealed the slab, and r²SCAN+rVV10 then chose among several forms. Here its cell has 63 O, 28 Hf, 14 H, Si and 4 F in all, on 1.19 nm², which makes 0.84 of the added species per nm². This is one patch of 1.2 nm² of one glass, whose sites differ from each other and from other patches'.", "definition": "A binding energy is the energy that takes one electron out of that atom's core shell, with the other electrons relaxed and the nuclei held, as in the main line of an X-ray photoelectron spectrum (XPS). It counts from the clean face's vacuum level, with the substrate's own lines held where they are on the clean face, as spectra are aligned in practice. A measured spectrum counts from the sample's Fermi level, and so lies several eV lower, so it's the distances between the lines here, the substrate's included, that compare with one. A shift is this line less the other, so that a positive one is a higher binding energy. Its initial-state part is the change in the depth of the shell's Kohn–Sham level without a hole, and its final-state part is the rest, which is negative where the hole is better screened. Satellites, multiplets and vibrations are left out.", "method": "Plane-wave PAW DFT in VASP 6.6.1, in r²SCAN, HSE06 and PBEsol, all on that one structure, with a cutoff of 450 eV, real-space projectors, Gaussian smearing of 0.05 eV, the Γ point, and the Coulomb kernel cut off across the vacuum. The PAW files are O, Hf_sv_GW, H, Si_GW and F. Each energy is the difference of two self-consistent total energies, with and without the hole (ΔSCF). The hole is spherical and has no spin, and the rest of the core is frozen. The runs have no spin. The electron leaves the slab. Our own classical correction turns the thin slab, with a hole in every cell, into a thick solid with one hole. It treats the hole as a charge in a layered dielectric (after Komsa and Pasquarello, Phys. Rev. Lett. 110, 095505, 2013), whose permittivity is the slab's own answer to a field in r²SCAN. With a hole the bands' fillings are held, with few or no empty bands, so VASP's warnings of too few bands and of their order are expected. The energy is minimised until a step gains under 3 meV, or for at most 16 steps (twice, if those still gain over 30), in PBEsol from the ground state's orbitals, and then in each other functional from the last one's. That aims at the state which grows out of the ground state, though where the hole pulls an empty level down, electrons can drift into it. Charges are Bader's, from critic2, and count the hole's own. They're only a rough guide to a shift, since a hole makes its atom's basin swell, and the border between two atoms of one element moves easily. So a species' gain of Bader electrons overstates what the hole draws from the slab, most of all where its atom is bonded to the surface. A bond here is a distance within about 0.4 Å of the sum of two covalent radii.", "scale": "The calculation gives only differences, so each functional is made to match one measured line of each element, which no shift depends on: Si 2p3/2 at 107.1 eV in SiH4 gas (our estimate from the 107.3 eV that Ozaki et al., 2016 give for Si 2p, which we take for the doublet's centre); F 1s at 694.31 eV in HF gas (as given by Beach, 1985); Hf 4f7/2 at 14.2 eV from the Fermi level in hafnium (as given by the X-Ray Data Booklet), with HSE06 made to match r²SCAN on HfCl4 gas instead; O 1s at 539.9 eV in H2O gas (as given by Ozaki et al., 2016). ", "known_errors": "Our lab check was on OH, water and small molecules on oxides, half of them on TiO₂. r²SCAN missed 14 measured shifts between two lines of one element in one sample by 0.30 eV on average, or 11% of their mean size (HSE06 by 0.31 eV and PBEsol by 0.29 eV), and by 1.1 at most, and had the right sign in 14 of the 14 of 0.2 eV or more. It missed 4 distances between lines of unlike elements by 0.34 eV on average, or 0.16% (HSE06 by 0.26 eV and PBEsol by 0.53 eV), and by 0.5 at most. That met our own marks. It had no case like this one, with such a species on this sort of substrate, so these values' errors may be larger. A transition metal's own line in a compound is less sure: r²SCAN missed 6 measured shifts of Ti, Cr, Fe and Co between gases by 0.45 eV on average, or 18% (HSE06 by 0.30 eV). The scale of Hf is set in a metallic crystal, and carries over to other materials less well. On such scales r²SCAN's binding energies of gases were off from measurements by -0.1 to +0.1 eV for Sn, -1.2 to -0.3 eV for Ti, -1.1 to -0.3 eV for Cr, +0.3 to +0.4 eV for Fe and +0.2 to +0.9 eV for Co (at most 0.3%), and no other element was tested. A distance between such a line and another element's has that error too, and shifts between like compounds should be surer. On the molecules by which we chose the PAW files, r²SCAN's shifts differed on average from those of all-electron PySCF, whose whole core relaxes, by 0.18 eV for Si (7%; 6 molecules; 0.11 eV in the final-state part alone), 0.03 eV for F (3%; 8 molecules; 0.01 eV in the final-state part alone), 0.04 eV for Hf (2%; 3 molecules; 0.25 eV in the final-state part alone) and 0.03 eV for O (2%; 8 molecules; 0.05 eV in the final-state part alone). In tests on a few insulators and semiconductors, a line moved by 0.03 eV on average and 0.16 at most with the holes twice as far apart, at the same coverage (21 holes, in PBEsol); by 0.03 eV on average and 0.10 at most with a thicker slab (9 holes, in PBEsol); by 0.01 eV on average and 0.08 at most with a finer k-mesh (15 holes, in PBEsol); by 0.03 eV on average and 0.13 at most with a cutoff of 600 eV and exact projectors (9 holes, in r²SCAN). Between our thin slabs of one compound, the distance of the substrate's own lines from each other varies by up to about 0.4 eV (0.7 in SrTiO₃). No shift of a surface species from a free molecule was checked against measurements, and such a one also has the error of the face's vacuum level. The lines are for this coverage, and include the field of the species in the other cells. In three PBEsol tests outside metals, a quarter of the coverage moved a line by 0.14 to 0.37 eV, or 14 to 27% of the species' change to the vacuum level. A line also depends on its structure: bonds 0.02 Å shorter moved one molecule's Hf 4f by 0.22 eV.", "substrate": {"about": "Its own lines are of a hole on one atom near the clean slab's middle, which is only 6 Å under its outermost atoms, moved by their initial-state shifts to the mean of that element's atoms there.", "binding_energy_eV": {"Hf 4f7/2": {"r²SCAN": 20.53, "HSE06": 20.5, "PBEsol": 20.19}, "O 1s": {"r²SCAN": 534.35, "HSE06": 534.35, "PBEsol": 534.51}}, "standard_deviation_of_those_atoms'_levels_in_r²SCAN_eV": {"Hf": 0.2, "O": 0.3}, "electronic_permittivity_in_the_slab's_middle_in_r²SCAN": 4.3, "change_of_the_vacuum_level_from_the_clean_face's_in_r²SCAN_eV": 0.98}, "lines": [{"line": "Si 2p3/2", "atom": "Si1", "which_is": "Si in SiF4, bonded to 4 F, and to 2 O of the surface", "atoms_like_it_with_itself": 1, "bond_lengths_ang": {"F": [1.63, 1.66, 1.67, 1.8], "surface O": [1.8, 1.84]}, "height_over_the_clean_face's_outermost_heavy_atom_ang": -0.3, "binding_energy_eV": {"r²SCAN": 108.0, "HSE06": 108.07, "PBEsol": 107.65}, "shifts": [{"from": "free SiF4's Si bonded to 4 F", "eV": {"r²SCAN": -3.88, "HSE06": -3.91, "PBEsol": -3.94}, "initial-state_part_in_r²SCAN_eV": -1.81, "final-state_part_in_r²SCAN_eV": -2.07}], "in_r²SCAN": {"bader_charge_without_and_with_the_hole_e": [3.29, 3.53], "species'_gain_of_bader_electrons_with_the_hole": 0.37, "correction_for_the_hole's_images_already_included_eV": 2.83}}, {"line": "F 1s", "atom": "F2", "which_is": "F in SiF4, bonded to Si, and to Hf of the surface", "atoms_like_it_with_itself": 1, "bond_lengths_ang": {"Si": [1.8], "surface Hf": [2.17]}, "height_over_the_clean_face's_outermost_heavy_atom_ang": -0.9, "binding_energy_eV": {"r²SCAN": 690.21, "HSE06": 690.15, "PBEsol": 690.14}, "shifts": [{"from": "free SiF4's F bonded to Si", "eV": {"r²SCAN": -4.36, "HSE06": -4.41, "PBEsol": -4.39}, "initial-state_part_in_r²SCAN_eV": -2.11, "final-state_part_in_r²SCAN_eV": -2.25}], "in_r²SCAN": {"bader_charge_without_and_with_the_hole_e": [-0.82, -0.04], "species'_gain_of_bader_electrons_with_the_hole": 0.18, "correction_for_the_hole's_images_already_included_eV": 2.69}}, {"line": "F 1s", "atom": "F3", "which_is": "F in SiF4, bonded to Si", "atoms_like_it_with_itself": 1, "bond_lengths_ang": {"Si": [1.63]}, "height_over_the_clean_face's_outermost_heavy_atom_ang": 1.3, "binding_energy_eV": {"r²SCAN": 689.84, "HSE06": 689.8, "PBEsol": 689.83}, "shifts": [{"from": "free SiF4's F bonded to Si", "eV": {"r²SCAN": -4.73, "HSE06": -4.75, "PBEsol": -4.7}, "initial-state_part_in_r²SCAN_eV": -3.34, "final-state_part_in_r²SCAN_eV": -1.39}], "in_r²SCAN": {"bader_charge_without_and_with_the_hole_e": [-0.84, 0.0], "species'_gain_of_bader_electrons_with_the_hole": 0.14, "correction_for_the_hole's_images_already_included_eV": 3.05}}, {"line": "F 1s", "atom": "F4", "which_is": "F in SiF4, bonded to Si", "atoms_like_it_with_itself": 2, "bond_lengths_ang": {"Si": [1.66]}, "hydrogen_bonds": ["accepted from O, 1.87 Å from the H"], "height_over_the_clean_face's_outermost_heavy_atom_ang": 0.1, "binding_energy_eV": {"r²SCAN": 689.92, "HSE06": 689.86, "PBEsol": 689.89}, "shifts": [{"from": "free SiF4's F bonded to Si", "eV": {"r²SCAN": -4.65, "HSE06": -4.69, "PBEsol": -4.64}, "initial-state_part_in_r²SCAN_eV": -2.9, "final-state_part_in_r²SCAN_eV": -1.75}], "in_r²SCAN": {"bader_charge_without_and_with_the_hole_e": [-0.85, -0.03], "species'_gain_of_bader_electrons_with_the_hole": 0.14, "range_of_the_like_atoms'_initial-state_shifts_from_this_one_eV": [0.0, 0.05], "correction_for_the_hole's_images_already_included_eV": 2.87}}, {"line": "Hf 4f7/2", "atom": "Hf5", "which_is": "surface Hf bonded to 6 O, and to F of the species", "atoms_like_it_with_itself": 1, "bond_lengths_ang": {"O": [2.04, 2.07, 2.12, 2.2, 2.22, 2.23], "species F": [2.17]}, "height_over_the_clean_face's_outermost_heavy_atom_ang": -3.1, "binding_energy_eV": {"r²SCAN": 21.25, "HSE06": 21.27, "PBEsol": 20.86}, "shifts": [{"from": "the substrate's own line", "eV": {"r²SCAN": 0.72, "HSE06": 0.77, "PBEsol": 0.67}, "initial-state_part_in_r²SCAN_eV": 0.56, "final-state_part_in_r²SCAN_eV": 0.16}], "in_r²SCAN": {"bader_charge_without_and_with_the_hole_e": [2.7, 2.85], "correction_for_the_hole's_images_already_included_eV": 2.39}}, {"line": "O 1s", "atom": "O6", "which_is": "surface O bonded to H and Hf, and to Si of the species", "atoms_like_it_with_itself": 2, "bond_lengths_ang": {"H": [0.96], "Hf": [2.23], "species Si": [1.8]}, "height_over_the_clean_face's_outermost_heavy_atom_ang": -2.0, "binding_energy_eV": {"r²SCAN": 536.86, "HSE06": 536.86, "PBEsol": 536.8}, "shifts": [{"from": "the substrate's own line", "eV": {"r²SCAN": 2.51, "HSE06": 2.51, "PBEsol": 2.28}, "initial-state_part_in_r²SCAN_eV": 1.0, "final-state_part_in_r²SCAN_eV": 1.51}], "in_r²SCAN": {"bader_charge_without_and_with_the_hole_e": [-1.4, -0.87], "range_of_the_like_atoms'_initial-state_shifts_from_this_one_eV": [0.0, 0.1], "correction_for_the_hole's_images_already_included_eV": 2.58}}], "agreement_of_the_functionals": {"shifts_whose_sign_they_agree_on": 6, "shifts_whose_sign_they_disagree_on": 0, "their_mean_span": "0.09 eV, or 3% of the shifts' mean size"}, "clean_face's_top_atoms'_binding_energies_in_r²SCAN_eV": ["O bonded to H and 2 Hf, 2.6 Å deep: 535.39", "O bonded to H and 2 Hf, 1.3 Å deep: 536.52", "Hf bonded to 6 O, 3.3 Å deep: 20.79", "O bonded to H and Hf, 1.5 Å deep: 535.20", "Hf bonded to 7 O, 3.3 Å deep: 20.74", "O bonded to 3 Hf, 3.4 Å deep: 534.43", "O bonded to 4 Hf, 3.5 Å deep: 533.94", "O bonded to 4 Hf, 3.2 Å deep: 534.44"], "structure": {"about": "In Å, with z along the outward normal. The atoms with lines are numbered, and the rest of the species and the slab's nearest atoms follow.", "cell_ang": [[11.045, 0.0, 0.0], [-0.301, 10.819, 0.0], [0.0, 0.0, 24.0]], "atoms": ["Si1 0.00 0.00 0.00", "F2 1.46 -0.81 -0.67", "F3 0.46 -0.33 1.53", "F4 -1.46 0.72 0.34", "Hf5 1.36 -0.84 -2.83", "O6 -0.33 0.13 -1.77", "F 0.83 1.45 -0.02", "H -0.86 0.89 -2.04", "H 0.27 2.77 -0.80", "O -0.80 -1.65 0.01", "H -2.79 -0.37 -0.39", "O 0.71 -0.62 -4.76", "O 3.41 -0.64 -2.66", "O -0.09 -2.34 -2.44", "H -0.63 -2.02 0.88", "O 2.24 -2.76 -3.47", "O 1.84 1.27 -3.33", "H -0.19 -2.73 -3.39", "O 0.21 3.50 -1.46", "O -3.14 -1.00 -1.04", "Hf -1.86 -2.68 -1.55", "H -3.38 3.13 -0.72", "Hf 4.19 -2.31 -3.67", "Hf 1.32 1.21 -5.47", "O -0.26 -3.21 -4.69", "Hf 4.08 1.13 -3.48", "O -2.90 3.23 -1.55", "O 8.02 0.66 -3.98", "O 3.34 0.64 -5.43"]}, "run_times": ["the ground state of a slab in VASP, in PBEsol and then r²SCAN and then HSE06, with its answer to a field (110 atoms): 3,288 s on 16 vCPUs (AMD EPYC).", "a core hole of a slab in VASP, in PBEsol and then r²SCAN and then HSE06, 6 runs (110 atoms): 1,376 to 2,376 s each on 16 vCPUs (AMD EPYC, Intel Xeon)."]}